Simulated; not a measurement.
{"formula": "La2Pt4Ge3Bi", "space_group": "P-4m2", "property": "plasma frequency and Fermi velocity", "method": {"name": "r²SCAN", "program": "The DFT code and BoltzTraP2 26.3.1", "known_error": "In our tests on 28 metals, its plasma frequencies missed the measured ones by 13% in the median and were mostly too high, most of all in the magnets Fe and FeSn, at 1.7 and 2.6 times the measured."}, "notes": ["BoltzTraP2 interpolated the bands from 654 irreducible k-points. The sums over the Fermi surface are at 300 K, without spin–orbit coupling. The plasma frequency is Drude's, unscreened. All electrons are taken to have one mean free path λ, which isn't calculated. Correlations that make electrons heavier are left out."], "values": {"plasma_frequency_eV": 4.35, "rms_fermi_velocity_1e5_m_per_s": 5.3, "resistivity_times_mean_free_path_1e-16_ohm_m2": 14.5, "lowest_plasma_frequency_eV": 3.65, "highest_plasma_frequency_eV": 4.66, "resistivity_times_mean_free_path_along_best_axis_1e-16_ohm_m2": 12.6, "resistivity_times_mean_free_path_along_worst_axis_1e-16_ohm_m2": 21.0}, "structure": {"cell": {"a": 4.444, "c": 10.569}, "sites": [["La", "2g", 0, 0.5, 0.2336], ["Pt", "1a", 0, 0, 0], ["Pt", "1b", 0.5, 0.5, 0], ["Pt", "2g", 0, 0.5, 0.6497], ["Ge", "1c", 0.5, 0.5, 0.5], ["Ge", "2g", 0, 0.5, 0.8804], ["Bi", "1d", 0, 0, 0.5]], "relaxed_in": "r²SCAN", "starting_structure": "a calculated one from the Alexandria database"}, "ground_state": {"method": "r²SCAN", "program": "dft", "energy_above_hull_meV_per_atom": 91, "magnetic_order": "none"}, "notes_on_the_results": {"notes": ["The plasma frequency is 4.66 eV in the ab plane and 3.65 along c, with a root mean square of 4.35. On their own k-mesh, these sums have 0.54 states per eV and atom at the Fermi level.", "The resistivity times λ is 12.6 × 10⁻¹⁶ Ω m² in the ab plane and 21.0 along c, with a harmonic mean of 14.5."]}, "run_times": {"this_property": ["r²SCAN single point with band energies (10 atoms, 256 k-points, bands at 50 k-points): 15 s on 4 vCPUs (AMD EPYC).", "r²SCAN single point with band energies, 6 runs (10 atoms, 256 k-points): from 17 s (bands at 252 k-points) to 61 s (bands at 320 k-points) on 16 vCPUs, summing to 3.3 min.", "BoltzTraP2, band interpolation and Boltzmann transport, 4 runs (10 atoms, 6 bands): from 7 s (50 irreducible k-points) to 10 s (654 irreducible k-points) on 4 vCPUs (AMD EPYC), summing to 31 s.", "Together these used 56 vCPU-minutes."]}}